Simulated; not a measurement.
{"series": "Ga in silicides, on a metal's site", "what_changes": "the host", "about": "These values are gathered from the members' own records, and the series may have further members that aren't given here. A pair of members is compared in the methods that have both. The methods disagree on it if two put it in opposite orders, each by more than any stated margin, and it's otherwise too close to tell if one is within that margin. Signs are counted likewise. A percentage is null where the mean size is within the margin. Agreement between methods doesn't show that they're right.", "quantities": [{"quantity": "the solution energy from the guest's element, with the replaced atom going to its own pure element, in eV", "methods_and_checks": [{"for": ["C49 TiSi₂ (Ti site)", "TiSi (Ti site)", "TiSi₂ (Ti site)", "Ti₅Si₃ (Ti site)", "CoSi₂ (Co site)", "NiSi (Ni site)", "NiSi₂ (Ni site)", "Ni₂Si (Ni site)", "Ni₃Si (Ni site)", "ZrSi₂ (Zr site)", "NbSi₂ (Nb site)", "MoSi₂ (Mo site)", "Mo₃Si (Mo site)", "CsCl-type RuSi (Ru site)", "RhSi (Rh site)", "TaSi₂ (Ta site)", "WSi₂ (W site)", "IrSi (Ir site)"], "about": "Calculated in the DFT code at 0 K, at r²SCAN's structures, which began from a learned potential's search. The other methods are single points. These solution energies haven't been checked against measurements."}, {"for": ["VSi₂ (V site)", "CoSi (Co site)"], "about": "The other methods are single points. These solution energies haven't been checked against measurements."}], "members": [{"member": "C49 TiSi₂ (Ti site)", "r²SCAN": 4.96, "PBEsol": 4.56, "RPBE": 4.34, "optB86b-vdW": 4.51}, {"member": "TiSi (Ti site)", "r²SCAN": 3.85, "PBEsol": 3.57, "RPBE": 3.5, "optB86b-vdW": 3.59}, {"member": "TiSi₂ (Ti site)", "r²SCAN": 4.11, "PBEsol": 3.84, "RPBE": 3.77, "optB86b-vdW": 3.84}, {"member": "Ti₅Si₃ (Ti site)", "r²SCAN": 1.82, "PBEsol": 1.64, "RPBE": 1.71, "optB86b-vdW": 1.72}, {"member": "VSi₂ (V site)"}, {"member": "CoSi (Co site)"}, {"member": "CoSi₂ (Co site)", "r²SCAN": 2.09, "PBEsol": 2.33, "RPBE": 2.24, "optB86b-vdW": 2.32}, {"member": "NiSi (Ni site)", "r²SCAN": 2.76, "PBEsol": 2.67, "RPBE": 2.62, "optB86b-vdW": 2.68}, {"member": "NiSi₂ (Ni site)", "r²SCAN": 3.74, "PBEsol": 3.44, "RPBE": 3.16, "optB86b-vdW": 3.24}, {"member": "Ni₂Si (Ni site)", "r²SCAN": 1.61, "PBEsol": 1.57, "RPBE": 1.63, "optB86b-vdW": 1.66}, {"member": "Ni₃Si (Ni site)", "r²SCAN": 0.16, "PBEsol": 0.16, "RPBE": 0.23, "optB86b-vdW": 0.19}, {"member": "ZrSi₂ (Zr site)", "r²SCAN": 4.57, "PBEsol": 4.36, "RPBE": 4.12, "optB86b-vdW": 4.24}, {"member": "NbSi₂ (Nb site)", "r²SCAN": 4.48, "PBEsol": 4.08, "RPBE": 4.08, "optB86b-vdW": 4.08}, {"member": "MoSi₂ (Mo site)", "note": "Its own record lists a doubt.", "r²SCAN": 4.84, "PBEsol": 4.42, "RPBE": 4.38, "optB86b-vdW": 4.38}, {"member": "Mo₃Si (Mo site)", "r²SCAN": 1.8, "PBEsol": 1.73, "RPBE": 1.73, "optB86b-vdW": 1.76}, {"member": "CsCl-type RuSi (Ru site)", "note": "Its own record lists a doubt.", "r²SCAN": 4.21, "PBEsol": 3.84, "RPBE": 3.81, "optB86b-vdW": 3.85}, {"member": "RhSi (Rh site)", "r²SCAN": 2.4, "PBEsol": 2.38, "RPBE": 2.27, "optB86b-vdW": 2.24}, {"member": "TaSi₂ (Ta site)", "r²SCAN": 4.48, "PBEsol": 4.08, "RPBE": 4.06, "optB86b-vdW": 4.07}, {"member": "WSi₂ (W site)", "note": "Its own record lists a doubt.", "r²SCAN": 4.64, "PBEsol": 4.29, "RPBE": 4.2, "optB86b-vdW": 4.23}, {"member": "IrSi (Ir site)", "r²SCAN": 1.18, "PBEsol": 1.24, "RPBE": 1.1, "optB86b-vdW": 1.02}]}, {"quantity": "the migration barrier of the guest and a vacancy as a pair, along the easiest direction, in eV", "methods_and_checks": ["Calculated in the DFT code at 0 K, at r²SCAN's structures, which began from a learned potential's search. The other methods are single points. In compounds, activation energies were on average 51% off the measured ones, and 9 of 10 were too high. That misses our mark for the values."], "members": [{"member": "Ti₅Si₃ (Ti site)", "note": "A host atom's hop limits the path, and atoms can take wrong sites well under its top. Cycles with two host atoms on wrong sites weren't tried, so the barrier is an upper bound. Its own record lists a doubt.", "r²SCAN": 2.48, "PBEsol": 2.49, "RPBE": 2.25, "optB86b-vdW": 2.39}, {"member": "Ni₂Si (Ni site)", "r²SCAN": 1.23, "PBEsol": 1.33, "RPBE": 1.02, "optB86b-vdW": 1.16}, {"member": "Ni₃Si (Ni site)", "note": "A host atom's hop limits the path, and atoms can take wrong sites well under its top. Cycles with two host atoms on wrong sites weren't tried, so the barrier is an upper bound. Its own record lists a doubt.", "r²SCAN": 1.11, "PBEsol": 1.08, "RPBE": 0.89, "optB86b-vdW": 0.96}, {"member": "Mo₃Si (Mo site)", "note": "A host atom's hop limits the path, and atoms can take wrong sites well under its top. Cycles with two host atoms on wrong sites weren't tried, so the barrier is an upper bound. Its own record lists a doubt.", "r²SCAN": 2.39, "PBEsol": 2.44, "RPBE": 2.27, "optB86b-vdW": 2.32}, {"member": "CsCl-type RuSi (Ru site)", "note": "A host atom's hop limits the path, and atoms can take wrong sites well under its top. Cycles with two host atoms on wrong sites weren't tried, so the barrier is an upper bound. Its own record lists a doubt.", "r²SCAN": 3.2, "PBEsol": 3.27, "RPBE": 2.81, "optB86b-vdW": 2.9}], "agreement": {"margin": 0.05, "all methods": {"on_each_member's_sign": {"agree": 5, "disagree": 0}, "on_each_pair's_order": {"agree": 9, "disagree": 0, "too_close_to_tell": 1}}, "PBEsol against r²SCAN": {"on_each_member's_sign": {"agree": 5, "disagree": 0}, "on_each_pair's_order": {"agree": 9, "disagree": 0, "too_close_to_tell": 1}, "mean_difference": 0.04, "mean_absolute_difference_as_percent_of_the_mean_size": 2.5, "mean_absolute_difference_in_changes_between_members_as_percent_of_their_mean_size": 5.9}, "RPBE against r²SCAN": {"on_each_member's_sign": {"agree": 5, "disagree": 0}, "on_each_pair's_order": {"agree": 9, "disagree": 0, "too_close_to_tell": 1}, "mean_difference": -0.234, "mean_absolute_difference_as_percent_of_the_mean_size": 11.2, "mean_absolute_difference_in_changes_between_members_as_percent_of_their_mean_size": 10.3}, "optB86b-vdW against r²SCAN": {"on_each_member's_sign": {"agree": 5, "disagree": 0}, "on_each_pair's_order": {"agree": 10, "disagree": 0}, "mean_difference": -0.136, "mean_absolute_difference_as_percent_of_the_mean_size": 6.5, "mean_absolute_difference_in_changes_between_members_as_percent_of_their_mean_size": 9.9}}}, {"quantity": "the activation energy at a fixed concentration of vacancies, in eV", "methods_and_checks": ["Calculated in the DFT code at 0 K, at r²SCAN's structures, which began from a learned potential's search. The other methods are single points. In compounds, activation energies were on average 51% off the measured ones, and 9 of 10 were too high. That misses our mark for the values."], "members": [{"member": "Ti₅Si₃ (Ti site)", "note": "A host atom's hop limits the path, and atoms can take wrong sites well under its top. Cycles with two host atoms on wrong sites weren't tried, so the barrier is an upper bound. Its own record lists a doubt.", "r²SCAN": 2.26, "PBEsol": 2.23, "RPBE": 2.01, "optB86b-vdW": 2.1}, {"member": "Ni₂Si (Ni site)", "r²SCAN": 1.0, "PBEsol": 1.08, "RPBE": 0.8, "optB86b-vdW": 0.92}, {"member": "Ni₃Si (Ni site)", "note": "A host atom's hop limits the path, and atoms can take wrong sites well under its top. Cycles with two host atoms on wrong sites weren't tried, so the barrier is an upper bound. Its own record lists a doubt.", "r²SCAN": 0.89, "PBEsol": 0.87, "RPBE": 0.68, "optB86b-vdW": 0.76}, {"member": "Mo₃Si (Mo site)", "note": "A host atom's hop limits the path, and atoms can take wrong sites well under its top. Cycles with two host atoms on wrong sites weren't tried, so the barrier is an upper bound. Its own record lists a doubt.", "r²SCAN": 1.78, "PBEsol": 1.76, "RPBE": 1.62, "optB86b-vdW": 1.63}, {"member": "CsCl-type RuSi (Ru site)", "note": "A host atom's hop limits the path, and atoms can take wrong sites well under its top. Cycles with two host atoms on wrong sites weren't tried, so the barrier is an upper bound. Its own record lists a doubt.", "r²SCAN": 2.9, "PBEsol": 3.02, "RPBE": 2.57, "optB86b-vdW": 2.65}], "agreement": {"margin": 0.05, "all methods": {"on_each_member's_sign": {"agree": 5, "disagree": 0}, "on_each_pair's_order": {"agree": 10, "disagree": 0}}, "PBEsol against r²SCAN": {"on_each_member's_sign": {"agree": 5, "disagree": 0}, "on_each_pair's_order": {"agree": 10, "disagree": 0}, "mean_difference": 0.026, "mean_absolute_difference_as_percent_of_the_mean_size": 3.1, "mean_absolute_difference_in_changes_between_members_as_percent_of_their_mean_size": 7.6}, "RPBE against r²SCAN": {"on_each_member's_sign": {"agree": 5, "disagree": 0}, "on_each_pair's_order": {"agree": 10, "disagree": 0}, "mean_difference": -0.23, "mean_absolute_difference_as_percent_of_the_mean_size": 13.0, "mean_absolute_difference_in_changes_between_members_as_percent_of_their_mean_size": 7.4}, "optB86b-vdW against r²SCAN": {"on_each_member's_sign": {"agree": 5, "disagree": 0}, "on_each_pair's_order": {"agree": 10, "disagree": 0}, "mean_difference": -0.154, "mean_absolute_difference_as_percent_of_the_mean_size": 8.7, "mean_absolute_difference_in_changes_between_members_as_percent_of_their_mean_size": 7.0}}}, {"quantity": "the binding energy of the lowest pair of the guest and a vacancy, positive where they attract, in eV", "methods_and_checks": ["Calculated in the DFT code at 0 K, at r²SCAN's structures, which began from a learned potential's search. The other methods are single points. In compounds, activation energies were on average 51% off the measured ones, and 9 of 10 were too high. That misses our mark for the values."], "members": [{"member": "Ti₅Si₃ (Ti site)", "note": "A host atom's hop limits the path, and atoms can take wrong sites well under its top. Cycles with two host atoms on wrong sites weren't tried, so the barrier is an upper bound. Its own record lists a doubt.", "r²SCAN": 0.22, "PBEsol": 0.26, "RPBE": 0.24, "optB86b-vdW": 0.29}, {"member": "Ni₂Si (Ni site)", "r²SCAN": 0.23, "PBEsol": 0.24, "RPBE": 0.22, "optB86b-vdW": 0.24}, {"member": "Ni₃Si (Ni site)", "note": "A host atom's hop limits the path, and atoms can take wrong sites well under its top. Cycles with two host atoms on wrong sites weren't tried, so the barrier is an upper bound. Its own record lists a doubt.", "r²SCAN": 0.22, "PBEsol": 0.21, "RPBE": 0.21, "optB86b-vdW": 0.21}, {"member": "Mo₃Si (Mo site)", "note": "A host atom's hop limits the path, and atoms can take wrong sites well under its top. Cycles with two host atoms on wrong sites weren't tried, so the barrier is an upper bound. Its own record lists a doubt.", "r²SCAN": 0.61, "PBEsol": 0.68, "RPBE": 0.65, "optB86b-vdW": 0.69}, {"member": "CsCl-type RuSi (Ru site)", "note": "A host atom's hop limits the path, and atoms can take wrong sites well under its top. Cycles with two host atoms on wrong sites weren't tried, so the barrier is an upper bound. Its own record lists a doubt.", "r²SCAN": 0.3, "PBEsol": 0.25, "RPBE": 0.24, "optB86b-vdW": 0.25}], "agreement": {"margin": 0.05, "all methods": {"on_each_member's_sign": {"agree": 5, "disagree": 0}, "on_each_pair's_order": {"agree": 4, "disagree": 0, "too_close_to_tell": 6}}, "PBEsol against r²SCAN": {"on_each_member's_sign": {"agree": 5, "disagree": 0}, "on_each_pair's_order": {"agree": 4, "disagree": 0, "too_close_to_tell": 6}, "mean_difference": 0.012, "mean_absolute_difference_as_percent_of_the_mean_size": 11.4, "mean_absolute_difference_in_changes_between_members_as_percent_of_their_mean_size": 33.7}, "RPBE against r²SCAN": {"on_each_member's_sign": {"agree": 5, "disagree": 0}, "on_each_pair's_order": {"agree": 4, "disagree": 0, "too_close_to_tell": 6}, "mean_difference": -0.004, "mean_absolute_difference_as_percent_of_the_mean_size": 8.9, "mean_absolute_difference_in_changes_between_members_as_percent_of_their_mean_size": 26.7}, "optB86b-vdW against r²SCAN": {"on_each_member's_sign": {"agree": 5, "disagree": 0}, "on_each_pair's_order": {"agree": 4, "disagree": 0, "too_close_to_tell": 6}, "mean_difference": 0.02, "mean_absolute_difference_as_percent_of_the_mean_size": 13.9, "mean_absolute_difference_in_changes_between_members_as_percent_of_their_mean_size": 39.5}}}]}